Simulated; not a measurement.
{"title": "Selective deposition: MoCl₅ [molybdenum pentachloride] on a layer of the inhibitor AcOH [acetic acid] on a disordered RuO₂ layer on Ru(0001), with 3.8 OH per nm² (a model of ruthenium's native oxide)", "layer": {"each_molecule_binds_by": "AcOH + OH* → C₂H₃O₂* + H₂O", "molecules_in_the_full_cell": 6, "molecules_per_nm2": 3.8, "note": "The layer is taken as given here, whether or not it would form and last at a process's temperature."}, "notation": "A star marks what is bound to the surface, and an inhibitor's group is written as its formula in square brackets.", "series": [{"series": "Selective deposition: MoCl₅ [molybdenum pentachloride] on a layer of AcOH [acetic acid] on each surface", "what_changes": "the surface"}, {"series": "Selective deposition: each precursor on a layer of AcOH [acetic acid] on a disordered RuO₂ layer on Ru(0001), with 3.8 OH per nm² (a model of ruthenium's native oxide)", "what_changes": "the precursor"}, {"series": "Selective deposition: MoCl₅ [molybdenum pentachloride] on a layer of each inhibitor on a disordered RuO₂ layer on Ru(0001), with 3.8 OH per nm² (a model of ruthenium's native oxide)", "what_changes": "the inhibitor"}], "method": {"slab": "The slab has 3 atomic layers of the metal, of which the lowest is held at the bulk's places, under 16 formula units of RuO₂ that a learned potential cooled from 1400 K. r²SCAN+rVV10 chose the places of three split water molecules, and then relaxed shaken forms and the potential's annealed ones, until 60 further shakes gained under 0.02 eV. Learned potentials proposed the layer's packing. For this record DFT relaxed all but the 25 held atoms of the slab's 162 (Ru₉₁C₁₂H₁₈O₄₁), in a periodic cell of 13.49 by 13.49 Å at 120° (1.57 nm²) that is 27.5 Å high. Those atoms and that height are the full layer's.", "dft": "Plane-wave PAW DFT, with a cutoff of 540 eV (around which the plane waves fade out), the single k-point (0.25, 0.25), Gaussian smearing of 0.2 eV and a dipole correction. Each gas is one molecule in a box, at the same cutoff. Structures were converged on r²SCAN+rVV10's own forces, to 0.05 eV/Å, or at worst 0.1, unless a doubt says otherwise, by our optimiser, in which a learned potential only chooses the next point. Each energy is then a single point with a search for lower electronic states, magnetic ones included. The values in optB88-vdW and rev-vdW-DF2 are such single points on r²SCAN+rVV10's structures, and not those methods' own minima or saddles. The values on a finer k-mesh are single points on the same structures.", "search": "The structures were proposed by the potential PET-MAD (PET-MAD-S 1.6, learned from r²SCAN without spin), with D3(BJ) added. For binding, the whole precursor was dropped on the layer from up to 32 starts, and the lowest were briefly annealed with the layer. A reaction's own start counts as bound too, unless the potential's way in to it has a hump that would hinder it. A lower start behind such a hump is noted, or listed as a reaction if it binds by over 1.8 eV. Each search's energies count from the lowest, in DFT, of a few forms of the layer alone, among them any lower one that it had itself made. These reactions were searched, unless a note says otherwise: the sort that is fastest on the clean face and up to two others, at the roomiest places that the layer leaves, and the likeliest of a few sorts of attack on the inhibitor. For each, the precursor was lowered into the layer from up to 32 starts, held with its bonds half made, and annealed. The lowest structures were climbed to saddles, or scanned along those bonds. Where the top was low, the precursor was also drawn back out by stages, to look for a higher point on its way in. DFT then converged the best path's top and its products, but didn't follow the path between them. A saddle has a negative curvature in DFT along the reacting bonds, and may have soft unstable motions besides. Where none was reached, the top is a structure that springs held, without the springs' energy, which can lie above or below the true saddle. Where the way in has a top too, the values are for the one whose free energy at 500 K is estimated to be higher, and each rate takes whichever is higher by its own method and temperature. A second learned potential also annealed some of the best structures, and its structure is used where DFT found that clearly lower. A lower pose or path, or another reaction altogether, may exist.", "warnings": "The optimiser's points go through the program's interface for dynamics, which can warn of a trajectory's energy whenever the search jumps to an unrelated structure. A real change of electronic state at a given structure shows against its single point, and is then listed as a doubt.", "states": "All of these are r²SCAN+rVV10's, unless a key names another method. An atom's number is its place in the cell, and a bonded neighbour is any atom within about 1.3 times the sum of the covalent radii, which at a saddle can be a mere contact. Energies count from the surface before the step, with any arriving gas far away. Atoms' moments are Hirshfeld's. The dipole is the whole cell's, and is positive where its positive end is on top. The room above a site is the mean distance to the inhibitors' nearest heavy atom from points 1.5, 3 and 4.5 Å above it, each counted up to 6 Å. Positions are those of the precursor and the atoms that hold it, with the vacuum along +z.", "rates": "Rates are by transition-state theory, from each named method's energies on r²SCAN+rVV10's structures, with a value for each temperature. The spread is the range of the methods' logarithms. rev-vdW-DF2 and optB88-vdW are close kin, so their agreement shows little. Gases are ideal, with their translation, rigid rotation, symmetry number and spin. Vibrations from the clean face are r²SCAN+rVV10's harmonic ones for the same sort of state without the inhibitor, so they leave out any entropy that crowding takes. Estimated vibrations come from a rule of ours, which turns a gas's rigid motions into soft vibrations and is fitted to calculated ones, so their prefactors are only typical ones. On 919 calculated states, most of them outside that fit, it misses the free energy's thermal part by 12% on average (about 13-fold in a rate at 280 °C), and by far more with bulky ligands, so it's shifted to match a like calculated state where there is one. Every site is taken to cover 0.2 nm², to match the calculated one, to ignore its neighbours and to trap each molecule that strikes it while it's empty. Desorption follows from that by detailed balance. “At once” marks a constant over kT/h, about 10¹³ s⁻¹, where this theory fails and no spread is given. A reaction's rate is how fast an unreacted site is converted for good, if that were its only reaction. A product can fall back until its by-product leaves, or until a further step uses it up, which is assumed to take a second. Only the time that a site spends unreacted is counted, so a rate can exceed that step's. A reaction with no barrier, whose product lies below the bound molecule, is taken straight from the gas, with no wait as that molecule, so its rate is an upper limit. The rate includes the wait for a molecule, so it can't exceed the collisions, and methods that all reach that limit may still differ on the barrier. Tunnelling, other conformers and a weakly bound molecule's free gliding are left out, so the spread isn't the whole error. These are single steps on an ideal face, and not rates of growth."}, "known_errors": ["This method's transition states missed our check against measurements: r²SCAN+rVV10 put 18 of 19, mostly of small molecules on silicon and metals, lower against the gas than experiments do, and was off by 0.38 eV on average (76% of their mean size, or 3.7 decades in a rate at 250 °C), and rev-vdW-DF2 by 0.30 eV (59%). A second check judged r²SCAN+rVV10's mean errors by pass marks that we fixed beforehand. Its measurements are mostly of small molecules, and its desorptions mostly of weakly bound ones, near 200 K. The 55 free-energy barriers to desorption from metals were 22% off, mostly too high, which passes, but is no better than guessing one value for all (rev-vdW-DF2 was 30% off, mostly too low, and misses). Without Au and Ag r²SCAN+rVV10's error is 32%, which would miss. The 31 on bare oxides and graphite were 18% off, which passes (rev-vdW-DF2 was 29% off, and misses). The 20 prefactors of desorption were 1.5 decades off, mostly too high, which only just passes, but is no better than guessing one value for all. The 16 free-energy barriers to a first reaction on metals were 26% off, mostly too low, which misses (rev-vdW-DF2 was 26% off, mostly too low, and misses). The 14 free-energy barriers to a layer's decomposition on metals were 51% off, mostly too high, which misses, and is no better than guessing one value for all (rev-vdW-DF2 was 50% off, and misses). The worst was four times too high, in a perfect layer that left its fragments no free site, and 3 more layers gave no value. The 10 chances that a precursor reacts at a collision were 4.2 decades off, too high in 8, which misses, and is no better than guessing one value for all (rev-vdW-DF2 was 4.0 decades off, too high in 8, and misses). About half of those references are our estimates from the dose that saturates a face, whereas the calculation is for its best site. The 12 chances that H₂ or CH₄ reacts at a collision with a metal were 1.6 decades off, too high in 12, which passes (rev-vdW-DF2 was 1.0 decades off, too high in 10, and passes). The 43 full layers' densities were 27% off, which misses. On metals the outcome was right for 42 of 43 molecules that react on heating, and 18 of 27 that leave whole, which misses. Another 5 of its slowest cases hadn't ended. No rate was checked for a precursor of Mo, Ru or Hf, on a native oxide, or for any precursor on a layer.", "The layer is one packing in a small periodic cell, on an ideal slab, and a missing molecule repeats in every cell. A real layer has a range of gaps, and boundaries and dirt, and can spread aside to make room. A co-reactant can also change it, as by hydrolysing a silane's remaining ligands. So these numbers don't say whether a real film grows. No barrier in a layer has been checked against a measurement.", "Forty cases on layers were searched again, from another seed and with twice the effort. In r²SCAN+rVV10, 76 bound states moved by 0.06 eV on average (5% of the binding), and three were lower by 0.2 to 0.9 eV. 126 reactions' tops moved by 0.15 eV (13% of their mean distance from the gas's level): 12 were lower by 0.2 to 1.3 eV, and 14 higher by 0.2 to 1.0. So the fastest rate at 250 °C moved over a hundredfold on 17 of 75 faces. Both searches share their potentials and their rules for sites, and can miss the same path.", "Outside the rates, energies are electronic ones, extrapolated to no smearing, with no zero-point, thermal or entropy terms and no spin–orbit coupling. They hold for this slab and coverage, and the slab's size wasn't varied for this case.", "These are calculated steps on ideal slabs, and no forecast of whether or where a film grows, even where the methods agree. A rule that we built on such steps called 22 of 50 published cases of selective deposition rightly (44%), where always saying “no selectivity” gets 25."], "on_the_full_layer": {"the_layer_alone": {"room_above_the_roomiest_site_Å": 3.5, "moments_muB": {"cell": -1.76}, "work_function_eV": 4.45, "cell's_moment_by_method_muB": {"r²SCAN+rVV10": 1.8, "rev-vdW-DF2": 0.4, "optB88-vdW": 0.5}, "dipole_e_Å": 0.7}, "binding": {"doubts": ["Some of these results are doubtful; see the notes after them."], "value": {"quantity": "adsorption energy of the whole precursor, which is negative where it binds", "eV": {"r²SCAN+rVV10": -1.52, "optB88-vdW": -1.37, "rev-vdW-DF2": -1.1, "r²SCAN+rVV10 on a finer k-mesh": -1.58}, "agreement": "The slab's 3 methods with dispersion agree on the sign, and span 0.42 eV, or 28% of r²SCAN+rVV10's value."}, "held_by": "bonding of its Mo to the face's O and bonding of its Cl to the face's Ru", "shortest_distances_Å": {"its Cl to the face's Ru": 2.38, "its Mo to the face's O": 1.85}, "height_of_its_Mo_above_the_undisturbed_layer's_highest_heavy_atom_Å": -1.5, "bader_charge_of_the_bound_molecule_e": -0.26, "changes_among_the_surface's_own_bonds": "Ru76–O158 formed, and Ru98–O105 parted", "notes": ["In optB88-vdW the atoms' moments differ much from r²SCAN+rVV10's in the bound precursor and the layer alone.", "In rev-vdW-DF2 the atoms' moments differ much from r²SCAN+rVV10's in the bound precursor and the layer alone.", "r²SCAN+rVV10 on a finer k-mesh's values are less sure, since the program warned of the bound precursor (lower energy magnetic state)."], "notes_on_the_results": {"doubts": ["The single point of the bound precursor lies 0.07 eV above the run that made its structure, so the two are probably in different electronic states.", "The program warned of the electronic state or energy of the bound precursor (lower energy magnetic state)."]}}, "reactions": [{"sort": "scission of its Mo–Cl bond", "equation": "MoCl₅ → MoCl₄* + Cl*", "outcome": "DFT converged a saddle, which in the learned potential leads from the whole precursor to the products. On the way in between the inhibitors, the potential found no hump that lay above both its own top of the reaction and a level 1.1 eV under the gas. That top lies below the bound precursor, so no barrier from there was found.", "doubts": ["Some of these results are doubtful; see the notes after them."], "values": [{"quantity": "energy of the saddle, from the layer and the gas apart", "eV": {"r²SCAN+rVV10": -1.59, "optB88-vdW": -1.24, "rev-vdW-DF2": -0.97, "r²SCAN+rVV10 on a finer k-mesh": -1.64}, "agreement": "The slab's 3 methods with dispersion agree on the sign, and span 0.62 eV, or 39% of r²SCAN+rVV10's value."}, {"quantity": "that top less the same reaction's on the clean face, each from its own reactants apart, in its own cell and at its own best site, which needn't be the same one", "eV": {"r²SCAN+rVV10": 0.66, "optB88-vdW": 0.76, "rev-vdW-DF2": 0.78}, "agreement": "The slab's 3 methods with dispersion agree on the sign, and span 0.12 eV, or 18% of r²SCAN+rVV10's value."}, {"quantity": "reaction energy with all the products on the surface, from the layer and the gas apart", "eV": {"r²SCAN+rVV10": -2.12, "optB88-vdW": -1.78, "rev-vdW-DF2": -1.56, "r²SCAN+rVV10 on a finer k-mesh": -2.17}, "agreement": "The slab's 3 methods with dispersion agree on the sign, and span 0.56 eV, or 26% of r²SCAN+rVV10's value."}], "notes": ["In optB88-vdW the atoms' moments differ much from r²SCAN+rVV10's in the reaction's top, the products on the surface and the layer alone.", "In rev-vdW-DF2 the atoms' moments differ much from r²SCAN+rVV10's in the reaction's top, the products on the surface and the layer alone."], "states": [{"state": "the reaction's top", "energy_eV": -1.59, "lengths_Å": {"Mo163–Cl167": 3.05, "Cl167–Ru98": 2.31}, "height_of_its_Mo_above_the_undisturbed_layer's_highest_heavy_atom_Å": -2.0, "other_changes_among_the_surface's_own_bonds": "Ru76–O158 formed, and Ru98–O105 parted", "bonded_neighbours_Å": {"Ru98": "O112 1.92, O86 1.93, O85 2.01, O114 2.06, O159 2.21, Cl167 2.31", "Mo163": "O114 1.86, Cl164 2.28, Cl168 2.28, Cl165 2.29, Cl166 2.93", "Cl167": "Ru98 2.31"}, "bader_charges_e": {"Ru98": 1.6, "Mo163": 2.05, "Cl167": -0.46}, "moments_muB": {"cell": -0.66, "Ru98": 0.7, "Mo163": 0.86, "Cl167": 0.05}, "work_function_eV": 4.92, "dipole_e_Å": 0.3}, {"state": "the products on the surface", "energy_eV": -2.12, "lengths_Å": {"Mo163–Cl167": 3.96, "Cl167–Ru98": 2.3}, "height_of_its_Mo_above_the_undisturbed_layer's_highest_heavy_atom_Å": -2.4, "other_changes_among_the_surface's_own_bonds": "Ru76–O158 formed, and Ru98–O105 parted", "bonded_neighbours_Å": {"Ru98": "O86 1.93, O112 1.93, O85 2.01, O114 2.05, O159 2.18, Cl167 2.30", "Mo163": "O114 1.92, O100 2.18, Cl164 2.25, Cl168 2.34, Cl165 2.36, Cl166 2.43", "Cl167": "Ru98 2.30"}, "bader_charges_e": {"Ru98": 1.66, "Mo163": 2.13, "Cl167": -0.42}, "moments_muB": {"cell": -0.31, "Ru98": 0.96, "Mo163": -0.54, "Cl167": 0.1}, "work_function_eV": 5.13, "dipole_e_Å": 0.12}], "positions_Å": {"the reaction's top": "Ru84 10.51 8.17 12.76; O85 4.05 5.28 12.29; O86 6.68 5.34 12.24; Ru98 5.42 6.19 13.43; O112 5.45 7.57 12.10; O114 7.08 6.92 14.41; O159 3.95 7.33 14.63; Mo163 8.05 6.40 15.90; Cl164 7.66 4.79 17.46; Cl165 10.27 6.13 16.38; Cl166 9.35 8.79 14.83; Cl167 5.45 4.92 15.36; Cl168 7.31 8.02 17.32"}, "notes_on_the_results": {"doubts": ["Bonds that the equation doesn't show have changed in the reaction's top (Mo163–Cl166 parted), and its energy includes that.", "The program warned of the electronic state or energy of the products on the surface (misaligned moment)."]}}], "not_searched": ["No further reaction was searched, since in the learned potential the precursor reacts freely with the face itself."], "rates": {"celsius": [250, 400, 550], "gas_pressure_Pa": 10, "log10_collisions_with_a_site_per_second": [4.1, 4.1, 4.0], "the_whole_molecule": {"vibrations": "estimated", "entropy_of_adsorption_J_per_mol_K_at_400_C_and_1_bar": -213, "desorption": {"log10_prefactor_per_second_at_400_C": 19.0, "arrhenius_activation_energy_eV_at_400_C": {"r²SCAN+rVV10": 1.46, "rev-vdW-DF2": 1.04, "optB88-vdW": 1.32}, "log10_rate_constant_per_second": {"r²SCAN+rVV10": [4.9, 8.1, 10.0], "rev-vdW-DF2": [9.0, 11.2, 12.6], "optB88-vdW": [6.3, 9.2, 10.9], "spread": [4.1, 3.1, 2.6]}}, "log10_share_of_sites_taken_if_it_did_not_react": {"r²SCAN+rVV10": [-0.8, -4.0, -6.0], "rev-vdW-DF2": [-4.8, -7.1, -8.6], "optB88-vdW": [-2.2, -5.1, -6.9], "spread": [4.0, 3.1, 2.6]}}, "reactions": [{"equation": "MoCl₅ → MoCl₄* + Cl*", "note": "By r²SCAN+rVV10 at 400 °C its product mostly falls back, so its rate rests on the assumed further step, and would be higher if that is quicker.", "vibrations": "from the clean face and estimated", "over_its_transition_state_from_the_bound_molecule": {"log10_rate_constant_per_second": {"r²SCAN+rVV10": ["at once", "at once", "at once"], "rev-vdW-DF2": [11.4, 11.8, 12.1], "optB88-vdW": [11.3, 11.7, 12.0]}}, "log10_reverse_rate_constant_per_second": {"r²SCAN+rVV10": [7.4, 8.6, 9.3], "rev-vdW-DF2": [7.0, 8.2, 9.0], "optB88-vdW": [7.4, 8.5, 9.3], "spread": [0.4, 0.4, 0.3]}, "log10_rate_of_first_reaching_its_product_per_site_per_second": {"r²SCAN+rVV10": [4.1, 4.1, 4.0], "rev-vdW-DF2": [4.1, 4.0, 3.4], "optB88-vdW": [4.1, 4.1, 4.0], "spread": [0.0, 0.1, 0.6]}, "log10_rate_per_site_per_second": {"r²SCAN+rVV10": [4.1, 0.7, -2.0], "rev-vdW-DF2": [-0.3, -3.5, -5.5], "optB88-vdW": [1.8, -1.9, -4.2], "spread": [4.4, 4.2, 3.5]}}]}}, "on_the_layer_with_one_molecule_missing": {"the_layer_alone": {"room_above_the_roomiest_site_Å": 4.2, "moments_muB": {"cell": -2.53}, "work_function_eV": 4.45, "cell's_moment_by_method_muB": {"r²SCAN+rVV10": 2.5, "rev-vdW-DF2": 0.1, "optB88-vdW": 0.4}, "dipole_e_Å": 0.7}, "binding": {"value": {"quantity": "adsorption energy of the whole precursor, which is negative where it binds", "eV": {"r²SCAN+rVV10": -1.98, "optB88-vdW": -1.84, "rev-vdW-DF2": -1.6, "r²SCAN+rVV10 on a finer k-mesh": -2.02}, "agreement": "The slab's 3 methods with dispersion agree on the sign, and span 0.38 eV, or 19% of r²SCAN+rVV10's value."}, "held_by": "bonding of its Mo to the face's O, bonding of its Cl to the face's Ru and hydrogen bonding of its Cl to the face's H", "shortest_distances_Å": {"its Cl to the face's H": 2.0, "its Cl to the face's Ru": 2.4, "its Mo to the face's O": 1.9}, "height_of_its_Mo_above_the_undisturbed_layer's_highest_heavy_atom_Å": -1.3, "bader_charge_of_the_bound_molecule_e": -0.36, "changes_among_the_surface's_own_bonds": "Ru98–O105 parted", "notes": ["In optB88-vdW the atoms' moments differ much from r²SCAN+rVV10's in the bound precursor and the layer alone.", "In rev-vdW-DF2 the atoms' moments differ much from r²SCAN+rVV10's in the bound precursor and the layer alone."], "notes_on_the_results": {"doubts": ["The search met a form of the layer that lies 0.27 eV below the one that it was given, and its energies count from that."]}}, "reactions": [{"sort": "scission of its Mo–Cl bond", "equation": "MoCl₅ → MoCl₄* + Cl*", "outcome": "DFT converged a saddle, which in the learned potential leads from the whole precursor to the products. On the way in between the inhibitors, the potential found no hump that lay above both its own top of the reaction and a level 1.1 eV under the gas.", "values": [{"quantity": "energy of the saddle, from the layer and the gas apart", "eV": {"r²SCAN+rVV10": -1.71, "optB88-vdW": -1.54, "rev-vdW-DF2": -1.24, "r²SCAN+rVV10 on a finer k-mesh": -1.75}, "agreement": "The slab's 3 methods with dispersion agree on the sign, and span 0.47 eV, or 27% of r²SCAN+rVV10's value."}, {"quantity": "barrier, from the bound precursor to the saddle", "eV": {"r²SCAN+rVV10": 0.27, "optB88-vdW": 0.3, "rev-vdW-DF2": 0.37, "r²SCAN+rVV10 on a finer k-mesh": 0.27}, "agreement": "The slab's 3 methods with dispersion span 0.10 eV, or 37% of r²SCAN+rVV10's value."}, {"quantity": "that top less the same reaction's on the clean face, each from its own reactants apart, in its own cell and at its own best site, which needn't be the same one", "eV": {"r²SCAN+rVV10": 0.54, "optB88-vdW": 0.45, "rev-vdW-DF2": 0.51}, "agreement": "The slab's 3 methods with dispersion agree on the sign, and span 0.09 eV, or 17% of r²SCAN+rVV10's value."}, {"quantity": "reaction energy with all the products on the surface, from the layer and the gas apart", "eV": {"r²SCAN+rVV10": -2.03, "optB88-vdW": -1.87, "rev-vdW-DF2": -1.56, "r²SCAN+rVV10 on a finer k-mesh": -2.07}, "agreement": "The slab's 3 methods with dispersion agree on the sign, and span 0.47 eV, or 23% of r²SCAN+rVV10's value."}], "notes": ["In optB88-vdW the atoms' moments differ much from r²SCAN+rVV10's in the reaction's top, the products on the surface and the layer alone.", "In rev-vdW-DF2 the atoms' moments differ much from r²SCAN+rVV10's in the reaction's top, the products on the surface and the layer alone."], "states": [{"state": "the reaction's top", "energy_eV": -1.71, "lengths_Å": {"Mo158–Cl162": 3.37, "Cl162–Ru98": 2.29}, "height_of_its_Mo_above_the_undisturbed_layer's_highest_heavy_atom_Å": -1.3, "other_changes_among_the_surface's_own_bonds": "O115–Ru119 formed, and Ru98–O105 parted", "bonded_neighbours_Å": {"Ru98": "O86 1.95, O112 1.95, O85 2.00, O121 2.04, O114 2.38, Cl162 2.29", "Mo158": "O114 1.78, Cl160 2.29, Cl163 2.29, Cl161 2.33, Cl159 2.36", "Cl162": "Ru98 2.29"}, "bader_charges_e": {"Ru98": 1.56, "Mo158": 2.18, "Cl162": -0.44}, "moments_muB": {"cell": -0.24, "Ru98": 0.67, "Mo158": 0.87, "Cl162": 0.08}, "work_function_eV": 5.42, "dipole_e_Å": -0.14}, {"state": "the products on the surface", "energy_eV": -2.03, "lengths_Å": {"Mo158–Cl162": 4.08, "Cl162–Ru98": 2.32}, "height_of_its_Mo_above_the_undisturbed_layer's_highest_heavy_atom_Å": -1.5, "other_changes_among_the_surface's_own_bonds": "O115–Ru119 formed, and Ru72–O115, Ru98–O105 and Ru98–O114 parted", "bonded_neighbours_Å": {"Ru98": "O112 1.93, O86 1.95, O85 1.96, O121 2.07, Cl162 2.32", "Mo158": "O114 1.73, Cl159 2.28, Cl161 2.28, Cl163 2.30, Cl160 2.47", "Cl162": "Ru98 2.32"}, "bader_charges_e": {"Ru98": 1.48, "Mo158": 2.17, "Cl162": -0.47}, "moments_muB": {"cell": -1.99, "Ru98": -0.16, "Mo158": 0.84, "Cl162": -0.03}, "work_function_eV": 5.21, "dipole_e_Å": 0.04}], "notes_on_the_results": {"doubts": ["The search met a form of the layer that lies 0.27 eV below the one that it was given, and its energies count from that."]}}, {"sort": "an attack at the O that anchors the inhibitor, with a ligand going to the face's Ru", "equation": "[C₂H₃O₂]* + MoCl₅ → Cl* + [C₂H₃O₂]MoCl₄*", "outcome": "No barrier to the change of bonds was calculated, since in the learned potential this path's top lay over 0.4 eV under the gas, and the precursor didn't stay whole at its start.", "doubts": ["Some of these results are doubtful; see the notes after them."], "values": [{"quantity": "reaction energy with all the products on the surface, from the layer and the gas apart", "eV": {"r²SCAN+rVV10": -2.46, "optB88-vdW": -2.22, "rev-vdW-DF2": -1.95, "r²SCAN+rVV10 on a finer k-mesh": -2.48}, "agreement": "The slab's 3 methods with dispersion agree on the sign, and span 0.51 eV, or 21% of r²SCAN+rVV10's value."}], "notes": ["In optB88-vdW the atoms' moments differ much from r²SCAN+rVV10's in the products on the surface and the layer alone.", "In rev-vdW-DF2 the atoms' moments differ much from r²SCAN+rVV10's in the products on the surface and the layer alone."], "states": [{"state": "the products on the surface", "energy_eV": -2.46, "lengths_Å": {"Mo158–O140": 2.2, "Mo158–Cl159": 3.86, "Cl159–Ru98": 2.29}, "height_of_its_Mo_above_the_undisturbed_layer's_highest_heavy_atom_Å": -1.8, "other_changes_among_the_surface's_own_bonds": "O115–Ru119 formed, and Ru98–O105 parted", "bonded_neighbours_Å": {"Ru98": "O112 1.94, O86 1.95, O121 2.02, O85 2.05, O114 2.06, Cl159 2.29", "O140": "C138 1.26, Mo158 2.20", "Mo158": "O114 1.87, O140 2.20, Cl163 2.28, Cl160 2.34, Cl162 2.35, Cl161 2.45", "Cl159": "Ru98 2.29"}, "bader_charges_e": {"Ru98": 1.64, "O140": -1.24, "Mo158": 2.17, "Cl159": -0.4}, "moments_muB": {"cell": -1.25, "Ru98": 0.57, "O140": 0.02, "Mo158": 1.21, "Cl159": 0.07}, "work_function_eV": 5.38, "dipole_e_Å": -0.11}], "positions_Å": {"the products on the surface": "Ru84 10.50 8.15 12.77; O85 4.13 5.26 12.40; O86 6.76 5.22 12.09; Ru98 5.68 6.11 13.44; O112 5.54 7.49 12.09; O114 7.19 7.04 14.50; O121 4.18 7.11 14.37; C138 6.10 10.88 15.27; O140 6.48 9.72 14.97; Mo158 7.52 8.08 16.02; Cl159 5.66 4.77 15.30; Cl160 5.51 7.61 17.14; Cl161 9.54 8.94 14.92; Cl162 8.09 9.68 17.64; Cl163 8.68 6.41 17.05"}, "notes_on_the_results": {"doubts": ["The search met a form of the layer that lies 0.27 eV below the one that it was given, and its energies count from that.", "Bonds that the equation doesn't show have changed in the products on the surface (Ru107–O140 parted), and its energy includes that."]}}], "rates": {"celsius": [250, 400, 550], "gas_pressure_Pa": 10, "log10_collisions_with_a_site_per_second": [4.1, 4.1, 4.0], "the_whole_molecule": {"vibrations": "estimated", "entropy_of_adsorption_J_per_mol_K_at_400_C_and_1_bar": -213, "desorption": {"log10_prefactor_per_second_at_400_C": 19.0, "arrhenius_activation_energy_eV_at_400_C": {"r²SCAN+rVV10": 1.93, "rev-vdW-DF2": 1.55, "optB88-vdW": 1.78}, "log10_rate_constant_per_second": {"r²SCAN+rVV10": [0.4, 4.6, 7.2], "rev-vdW-DF2": [4.1, 7.4, 9.5], "optB88-vdW": [1.8, 5.6, 8.1], "spread": [3.7, 2.8, 2.3]}}, "log10_share_of_sites_taken_if_it_did_not_react": {"r²SCAN+rVV10": [0.0, -0.6, -3.2], "rev-vdW-DF2": [-0.3, -3.3, -5.5], "optB88-vdW": [0.0, -1.6, -4.0], "spread": [0.3, 2.7, 2.3]}}, "reactions": [{"equation": "MoCl₅ → MoCl₄* + Cl*", "note": "By r²SCAN+rVV10 at 250 °C its product mostly falls back, so its rate rests on the assumed further step, and would be higher if that is quicker.", "vibrations": "from the clean face and estimated", "over_its_transition_state_from_the_bound_molecule": {"log10_prefactor_per_second_at_400_C": 13.2, "log10_rate_constant_per_second": {"r²SCAN+rVV10": [10.0, 10.7, 11.2], "rev-vdW-DF2": [9.1, 10.0, 10.6], "optB88-vdW": [9.7, 10.5, 11.0], "spread": [0.9, 0.7, 0.6]}}, "log10_rate_per_site_per_second_if_it_were_the_only_reaction": {"r²SCAN+rVV10": [0.5, -0.1, -2.6], "rev-vdW-DF2": [-0.7, -3.5, -5.5], "optB88-vdW": [0.3, -1.2, -3.6], "spread": [1.2, 3.4, 2.9]}}, {"equation": "[C₂H₃O₂]* + MoCl₅ → Cl* + [C₂H₃O₂]MoCl₄*, where the inhibitor's group is in square brackets", "note": "No barrier was found on the path to its product. By r²SCAN+rVV10 at 400 °C its product mostly falls back, so its rate rests on the assumed further step, and would be higher if that is quicker.", "vibrations": "estimated", "log10_rate_of_first_reaching_its_product_per_site_per_second": {"r²SCAN+rVV10": [4.1, 4.1, 4.0], "rev-vdW-DF2": [4.1, 4.1, 4.0], "optB88-vdW": [4.1, 4.1, 4.0], "spread": [0.0, 0.0, 0.0]}, "log10_rate_per_site_per_second_if_it_were_the_only_reaction": {"r²SCAN+rVV10": [4.1, 3.2, 0.0], "rev-vdW-DF2": [3.4, -0.6, -3.1], "optB88-vdW": [4.1, 1.4, -1.5], "spread": [0.7, 3.8, 3.1]}}]}}, "notes_on_the_results": {"doubts": ["This is one patch of 1.6 nm², whose sites differ from each other and from other patches', and it has many forms of much the same energy. Its thickness and oxygen content were set, and not calculated. In r²SCAN+rVV10 some of its Ru have weak moments, which weren't checked against a measurement."]}, "run_times": ["annealing of the layer with the learned potential PET-MAD and D3(BJ), 2 runs (157 to 162 atoms): 542 to 1,016 s each on 16 vCPUs (AMD EPYC).", "search for the precursor's poses on the layer with the learned potential PET-MAD and D3(BJ), 2 runs (163 to 168 atoms): 987 to 1,037 s each on 16 vCPUs (AMD EPYC).", "search for the precursor's reaction in the layer with the learned potential PET-MAD and D3(BJ), 3 runs (163 to 168 atoms): 2,570 to 3,251 s each on 16 vCPUs (AMD EPYC, Intel Xeon).", "r²SCAN+rVV10 relaxation of a molecule in the DFT code, with the learned potential PET-MAD choosing the steps (6 atoms): 104 s on 8 vCPUs (AMD EPYC).", "r²SCAN+rVV10 single point of a molecule in the DFT code, with a search for lower electronic states, 2 runs (6 atoms): 59 to 272 s each on 8 vCPUs (AMD EPYC, Intel Xeon).", "a run of the DFT code that needed more memory, 4 runs (163 to 168 atoms): 1,474 to 6,686 s each on 16 vCPUs (AMD EPYC, Intel Xeon).", "r²SCAN+rVV10 relaxation, with the learned potential PET-MAD choosing the steps, 2 runs (168 atoms): 1,243 to 3,131 s each on 32 vCPUs (AMD EPYC, Intel Xeon).", "anneals by molecular dynamics, and relaxations with a learned potential, and not DFT, 6 runs (163 to 168 atoms): 101 to 188 s each on one shared H100.", "r²SCAN+rVV10 relaxation, with the learned potential PET-MAD choosing the steps, 9 runs (157 to 168 atoms): 755 to 4,911 s each on 16 vCPUs (AMD EPYC, Intel Xeon).", "r²SCAN+rVV10 single point, with a search for lower electronic states, 9 runs (157 to 168 atoms): 854 to 2,901 s each on 16 vCPUs (AMD EPYC, Intel Xeon).", "r²SCAN+rVV10 search for a saddle in the DFT code, with the learned potential PET-MAD choosing the steps, 2 runs (163 to 168 atoms): 1,293 to 4,793 s each on 32 vCPUs (AMD EPYC, Intel Xeon).", "r²SCAN+rVV10 search for a saddle in the DFT code, with the learned potential PET-MAD choosing the steps (168 atoms): 3,605 s on 16 vCPUs (Intel Xeon).", "rev-vdW-DF2 single point, with a search for lower electronic states, 9 runs (157 to 168 atoms): 557 to 2,170 s each on 16 vCPUs (AMD EPYC, Intel Xeon).", "optB88-vdW single point, with a search for lower electronic states, 9 runs (157 to 168 atoms): 524 to 3,204 s each on 16 vCPUs (AMD EPYC, Intel Xeon).", "r²SCAN+rVV10 single point, with a search for lower electronic states, 9 runs (157 to 168 atoms): 1,855 to 7,355 s each on 60 vCPUs (AMD EPYC, Intel Xeon).", "rev-vdW-DF2 single point of a molecule in the DFT code, with a search for lower electronic states (6 atoms): 35 s on 8 vCPUs (AMD EPYC).", "optB88-vdW single point of a molecule in the DFT code, with a search for lower electronic states (6 atoms): 36 s on 8 vCPUs (AMD EPYC)."]}